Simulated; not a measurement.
{"material": "amorphous SiO₂/largely crystalline HfO₂ with an oxide layer of 75% C and 25% La", "family": "dipole layers between amorphous silica and largely crystalline hafnia", "design": {"dopant": "La", "codopant": "C", "share": 75}, "added_cations_1e14_per_cm2": {"C": 5.44, "La": 1.81}, "method": "Learned potentials made this structure. NEP89 quenched the two films, and PET-MAD relaxed them, and then, with every mass set to 25 u, melted the middle of the stack at 5000 K, held it at 3200 K for 4.5 ps, cooled it to 1400 K in 9 ps and then to 100 K, and relaxed it. r²SCAN at 500 eV (PAW, Γ point, dipole correction) then relaxed it for up to 12 steps, towards 0.12 eV/Å. Atoms tagged 0 stayed where the potentials put them, and those tagged 2 moved as one body. The undoped stacks' and crystalline oxides' values were calculated beforehand in the DFT code, with the same PAW files. A threshold shift is the vacuum step of a blank, which is the same stack with a layer of HfO₂, less this stack's. In trials with C alone, no chain of bonds joined the silica to the hafnia in 12 of 16 cells. The shift of such a cell is that of two separate faces with the oxide between them, and not of a bonded gate stack. About half of the carbon was free CO₂.", "check_against_measurements": "This method missed its check: for six elements, differences between mean shifts were 0.32 V off, where 0.25 was allowed and predicting no change gives 0.44. That supports a large change's direction, and not its size. The other quantities are unchecked.", "limits": "There is no silicon channel, gate metal or fixed charge, and the layer was put at the interface by hand. The potentials have no explicit long-range electrostatics. PET-MAD's energies favour large dipoles more than r²SCAN's do, so it probably exaggerates differences between layers. The slab's free faces can set its gap. The melt's height is fixed by an assumed volume for each oxide, which the added thickness mostly repeats.", "note": "This is one small glass. Its step scatters from glass to glass by 0.6 to 1.2 V, depending on the layer, so only the mean of many is a prediction. A state's shares are as the DFT code divides it among the atoms, and another division would give other shares.", "zero_of_the_shifts": "The blank only adds HfO₂ to HfO₂, which should shift nothing, yet its vacuum step lies 0.26 ± 0.05 V from that of the stack with no layer, for an unknown cause. So the zero of these shifts is unsure by about that much, and those from the blank were mostly more negative than the measured ones.", "r2SCAN": {"vacuum_step_hafnia_less_silica_eV": -1.063, "slab_gap_eV": 4.065, "highest_filled_state_shares": {"O": 0.95, "Si": 0.0, "Hf": 0.01, "La": 0.02, "C": 0.02}, "lowest_empty_state_shares": {"O": 0.4, "Si": 0.0, "Hf": 0.56, "La": 0.02, "C": 0.03}, "threshold_shift_V": -0.833, "largest_force_left_eV_per_angstrom": 1.71, "dopants": {"C": {"effective_coordination_number": 2.47, "oxygen_bond_angstrom": 1.224, "share_of_its_oxygens_on_Si": 0.0, "share_of_its_oxygens_on_Hf": 0.4}, "La": {"effective_coordination_number": 5.7, "oxygen_bond_angstrom": 2.468, "share_of_its_oxygens_on_Si": 0.27, "share_of_its_oxygens_on_Hf": 0.36}}, "Si_O_Si_bridges": 47, "oxygens_on_one_Si": 2, "O_O_bonds": 0}, "structure_from_the_learned_potentials": {"cell_angstrom": [10.5, 10.5, 30.0], "elements": "O O O O Si Si O Si Si Si Si O O Si O O O O Si O O O Si O O O Si Si O Si Si Si Si O O O O Si O O O Si O Si O O O O Si O O O O O O Si Si O Si O O O O O Si O O O O Si O O Hf O O O O O O O O O O O O O O Hf O Hf O Hf O O Hf O O O O O Hf Hf O Hf O O O O O Hf O Hf Hf Hf O Hf O Hf O Hf O O O O O O Hf Hf Hf O Hf O O O Hf Hf Hf O O O O Hf Hf O O La O O O C C O C O O O O O O O C C La O O C O", "tags": "11100110101111110100100100100100010101110111101110000011010011101010010111211112112221122211221212112121222222211222121212121112221211212112111211111111111111111111111", "positions_angstrom": [[1.444, 3.306, 10.589], [8.004, 6.95, 13.223], [1.644, 4.22, 13.033], [1.158, 9.436, 7.258], [10.282, 9.322, 8.064], [6.977, 5.961, 12.441], [3.66, 0.247, 12.644], [3.871, 9.848, 6.572], [0.961, 3.067, 12.128], [7.702, 5.45, 6.523], [3.835, 0.214, 9.458], [4.2, 6.689, 10.855], [1.25, 5.87, 11.006], [9.543, 7.499, 13.28], [4.628, 8.438, 12.735], [9.862, 3.22, 12.215], [6.388, 6.367, 6.324], [1.138, 9.716, 11.996], [8.786, 3.986, 8.916], [4.925, 8.612, 6.402], [10.218, 4.664, 9.192], [4.45, 1.598, 8.893], [5.206, 7.167, 7.085], [7.534, 1.976, 12.329], [5.641, 7.363, 8.65], [8.546, 9.056, 5.484], [4.26, 6.916, 12.458], [4.771, 2.083, 7.38], [7.656, 3.997, 5.789], [1.183, 4.722, 9.838], [1.164, 9.407, 5.646], [3.706, 4.853, 7.98], [9.131, 0.048, 5.887], [4.9, 4.922, 9.12], [3.899, 6.18, 7.044], [8.092, 3.494, 10.266], [9.299, 10.493, 7.516], [8.29, 3.286, 11.858], [6.424, 10.241, 12.626], [5.478, 6.035, 13.093], [9.624, 7.906, 7.603], [10.203, 9.444, 11.258], [2.804, 6.568, 13.106], [7.881, 0.47, 12.812], [4.865, 9.954, 10.477], [0.422, 7.996, 5.238], [2.516, 0.591, 10.318], [6.746, 6.217, 10.828], [5.43, 6.289, 9.854], [3.931, 3.467, 7.148], [6.352, 2.299, 7.248], [4.395, 0.877, 6.337], [0.125, 0.099, 5.18], [2.744, 9.601, 5.387], [9.012, 10.437, 11.73], [2.224, 0.414, 11.905], [9.46, 7.758, 5.968], [9.791, 7.972, 11.754], [7.792, 2.586, 6.594], [8.871, 6.288, 5.747], [7.594, 4.498, 12.651], [8.414, 0.412, 14.311], [9.936, 8.437, 14.519], [8.246, 1.367, 5.605], [4.949, 9.887, 12.111], [8.867, 2.793, 7.805], [1.475, 1.645, 12.623], [2.251, 5.004, 8.679], [7.91, 5.144, 8.129], [1.476, 5.766, 12.608], [3.472, 9.816, 8.16], [10.418, 9.45, 9.659], [7.072, 5.846, 19.657], [4.505, 0.939, 15.921], [1.453, 9.429, 24.817], [5.672, 9.501, 20.993], [5.754, 9.506, 16.198], [0.439, 5.933, 21.073], [5.912, 4.212, 19.161], [6.696, 5.931, 24.82], [3.174, 9.31, 20.992], [5.651, 5.92, 21.04], [1.768, 7.679, 23.0], [9.511, 9.434, 24.767], [9.507, 5.938, 24.774], [8.328, 0.804, 19.207], [0.451, 0.835, 18.847], [5.548, 0.681, 24.388], [4.298, 4.188, 22.807], [8.14, 5.934, 23.298], [8.37, 2.449, 21.163], [4.61, 7.752, 20.724], [4.298, 0.681, 22.802], [7.023, 4.183, 23.004], [7.051, 9.625, 19.516], [7.022, 0.682, 23.004], [3.148, 5.973, 21.186], [4.254, 5.941, 24.765], [8.343, 9.025, 17.762], [8.03, 4.596, 16.121], [5.552, 4.183, 24.392], [4.368, 0.662, 20.636], [7.022, 7.683, 23.006], [4.507, 4.133, 20.706], [1.771, 0.681, 23.0], [9.55, 0.683, 22.814], [9.51, 2.432, 24.769], [6.696, 9.433, 24.82], [1.768, 4.185, 22.994], [2.886, 9.43, 23.284], [4.255, 9.434, 24.757], [9.78, 0.734, 20.61], [1.643, 9.66, 18.883], [0.305, 0.681, 24.395], [9.549, 4.185, 22.815], [5.547, 7.682, 24.392], [0.874, 9.27, 17.025], [0.306, 4.182, 24.395], [3.525, 8.916, 18.032], [0.303, 7.68, 24.398], [0.421, 9.499, 20.624], [1.452, 5.928, 24.818], [8.416, 9.359, 21.039], [1.452, 2.435, 24.811], [3.122, 2.414, 21.127], [2.981, 0.767, 19.144], [9.77, 4.178, 20.7], [2.888, 5.932, 23.286], [8.138, 9.433, 23.296], [4.255, 2.433, 24.756], [1.82, 2.494, 19.29], [6.696, 2.432, 24.816], [8.358, 4.182, 19.258], [3.684, 6.913, 18.922], [8.14, 2.432, 23.294], [9.987, 7.693, 20.736], [2.887, 2.434, 23.282], [0.613, 4.293, 19.168], [0.407, 2.427, 20.841], [9.55, 7.68, 22.814], [8.404, 5.983, 21.17], [1.893, 5.782, 19.623], [7.066, 2.467, 19.555], [4.297, 7.681, 22.804], [4.297, 3.279, 13.914], [0.805, 7.01, 15.977], [10.404, 2.53, 16.0], [5.839, 0.714, 19.105], [8.775, 7.261, 19.041], [3.447, 7.661, 17.852], [5.117, 10.468, 16.061], [3.135, 4.144, 19.252], [0.802, 3.313, 16.491], [5.095, 4.338, 15.816], [0.798, 4.577, 16.263], [1.023, 7.555, 19.124], [9.112, 7.122, 16.871], [0.202, 6.299, 13.485], [6.232, 7.714, 19.262], [7.433, 2.577, 17.088], [7.745, 3.593, 16.592], [4.69, 3.81, 14.863], [9.771, 0.168, 16.086], [3.079, 7.096, 16.797], [5.636, 2.405, 20.958], [8.759, 7.817, 17.828], [1.734, 2.783, 17.227]]}, "structure_after_r2SCAN": {"cell_angstrom": [10.5, 10.5, 30.0], "elements": "O O O O Si Si O Si Si Si Si O O Si O O O O Si O O O Si O O O Si Si O Si Si Si Si O O O O Si O O O Si O Si O O O O Si O O O O O O Si Si O Si O O O O O Si O O O O Si O O Hf O O O O O O O O O O O O O O Hf O Hf O Hf O O Hf O O O O O Hf Hf O Hf O O O O O Hf O Hf Hf Hf O Hf O Hf O Hf O O O O O O Hf Hf Hf O Hf O O O Hf Hf Hf O O O O Hf Hf O O La O O O C C O C O O O O O O O C C La O O C O", "tags": "11100110101111110100100100100100010101110111101110000011010011101010010111211112112221122211221212112121222222211222121212121112221211212112111211111111111111111111111", "positions_angstrom": [[1.42, 3.304, 10.574], [7.849, 6.946, 13.169], [1.639, 4.249, 12.994], [1.158, 9.436, 7.258], [10.282, 9.322, 8.064], [6.866, 5.904, 12.417], [3.589, 0.132, 12.632], [3.871, 9.848, 6.572], [0.954, 3.065, 12.116], [7.702, 5.45, 6.523], [3.818, 0.216, 9.454], [4.132, 6.705, 10.814], [1.212, 5.883, 10.921], [9.395, 7.435, 13.198], [4.675, 8.377, 12.733], [9.861, 3.224, 12.228], [6.388, 6.367, 6.324], [1.062, 9.71, 11.998], [8.786, 3.986, 8.916], [4.925, 8.612, 6.402], [10.217, 4.662, 9.14], [4.45, 1.598, 8.893], [5.206, 7.167, 7.085], [7.545, 1.971, 12.406], [5.641, 7.363, 8.65], [8.546, 9.056, 5.484], [4.186, 6.891, 12.424], [4.771, 2.083, 7.38], [7.656, 3.997, 5.789], [1.165, 4.705, 9.798], [1.164, 9.407, 5.646], [3.706, 4.853, 7.98], [9.131, 0.048, 5.887], [4.889, 4.914, 9.119], [3.899, 6.18, 7.044], [8.124, 3.461, 10.272], [9.299, 10.493, 7.516], [8.287, 3.266, 11.874], [6.371, 10.254, 12.556], [5.349, 5.922, 13.036], [9.624, 7.906, 7.603], [10.137, 9.449, 11.238], [2.69, 6.626, 13.03], [7.84, 0.427, 12.793], [4.822, 9.916, 10.459], [0.422, 7.996, 5.238], [2.488, 0.579, 10.305], [6.681, 6.192, 10.813], [5.382, 6.294, 9.842], [3.931, 3.467, 7.148], [6.352, 2.299, 7.248], [4.395, 0.877, 6.337], [0.125, 0.099, 5.18], [2.744, 9.601, 5.387], [8.962, 10.471, 11.666], [2.178, 0.378, 11.886], [9.46, 7.758, 5.968], [9.666, 7.985, 11.704], [7.792, 2.586, 6.594], [8.871, 6.288, 5.747], [7.562, 4.484, 12.62], [8.33, 0.204, 14.279], [9.809, 8.27, 14.48], [8.246, 1.367, 5.605], [4.91, 9.838, 12.088], [8.867, 2.793, 7.805], [1.488, 1.649, 12.596], [2.251, 5.004, 8.679], [7.91, 5.144, 8.129], [1.406, 5.777, 12.51], [3.472, 9.816, 8.16], [10.418, 9.452, 9.653], [6.59, 4.832, 19.088], [4.282, -0.087, 15.632], [0.914, 8.401, 24.272], [5.157, 8.46, 20.362], [5.644, 8.668, 16.379], [-0.064, 4.908, 20.443], [5.426, 3.201, 18.626], [6.157, 4.903, 24.274], [2.612, 8.301, 20.517], [5.141, 4.95, 20.469], [1.229, 6.651, 22.455], [8.972, 8.406, 24.222], [8.968, 4.91, 24.229], [7.893, -0.175, 18.587], [0.039, -0.207, 18.471], [5.009, -0.346, 23.843], [3.759, 3.161, 22.262], [7.601, 4.907, 22.752], [7.842, 1.399, 20.622], [4.068, 6.734, 20.091], [3.759, -0.346, 22.257], [6.485, 3.156, 22.459], [6.576, 8.608, 18.876], [6.484, -0.345, 22.458], [2.601, 4.958, 20.583], [3.715, 4.913, 24.22], [8.14, 8.001, 17.389], [7.3, 3.612, 15.502], [5.013, 3.155, 23.846], [3.968, -0.312, 20.135], [6.483, 6.655, 22.461], [4.018, 3.171, 20.168], [1.232, -0.346, 22.454], [9.011, -0.345, 22.268], [8.971, 1.405, 24.223], [6.158, 8.405, 24.274], [1.23, 3.157, 22.449], [2.347, 8.403, 22.738], [3.716, 8.406, 24.212], [9.245, -0.315, 20.107], [1.325, 8.635, 18.65], [-0.234, -0.347, 23.849], [9.01, 3.157, 22.269], [5.009, 6.654, 23.847], [0.845, 8.546, 16.703], [-0.233, 3.154, 23.85], [3.366, 7.776, 18.116], [-0.236, 6.652, 23.853], [-0.106, 8.418, 20.174], [0.913, 4.9, 24.273], [7.876, 8.353, 20.452], [0.914, 1.407, 24.266], [2.625, 1.399, 20.636], [2.589, -0.229, 18.675], [9.254, 3.127, 20.193], [2.35, 4.905, 22.741], [7.599, 8.405, 22.751], [3.716, 1.406, 24.211], [1.35, 1.44, 18.934], [6.158, 1.405, 24.27], [7.883, 3.149, 18.719], [3.338, 5.591, 18.226], [7.601, 1.405, 22.749], [9.465, 6.626, 20.206], [2.348, 1.406, 22.736], [0.122, 3.134, 18.742], [-0.119, 1.359, 20.441], [9.012, 6.652, 22.268], [7.886, 4.958, 20.634], [1.39, 4.68, 18.947], [6.576, 1.469, 19.007], [3.758, 6.653, 22.259], [4.241, 2.912, 13.241], [0.656, 6.506, 15.759], [9.982, 2.346, 15.638], [5.389, -0.243, 18.589], [8.383, 6.078, 18.457], [3.276, 6.646, 17.434], [4.949, 9.546, 16.018], [2.658, 3.06, 18.736], [0.501, 2.734, 16.286], [4.416, 3.683, 15.398], [0.838, 3.987, 16.434], [0.654, 6.542, 18.488], [8.835, 6.178, 16.29], [0.039, 6.199, 13.296], [5.818, 6.678, 18.659], [6.931, 1.586, 16.565], [7.139, 2.611, 16.031], [4.326, 3.301, 14.316], [9.765, -0.24, 15.992], [3.075, 6.588, 16.19], [5.142, 1.429, 20.437], [8.455, 6.77, 17.309], [1.233, 1.764, 16.817]]}, "run_times": ["melt and quench of 2 cells with the learned potential PET-MAD, 64 runs (167 atoms): 2,798 to 6,594 s each on 4 vCPUs (AMD EPYC, Intel Xeon).", "r²SCAN relaxation, 121 runs (167 atoms): 194 to 1,022 s each on 16 vCPUs (AMD EPYC, Intel Xeon).", "HSE06 single point, 4 runs (167 atoms): 457 to 934 s each on 16 vCPUs (AMD EPYC, Intel Xeon)."]}